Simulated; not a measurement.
{"series": "Core levels of the products of the adsorption of SiH2Cl2 on hydroxylated (0001) faces of semiconductors", "what_changes": "the compound", "about": "These values are gathered from the members' own records, and the series may have further members that aren't given here. A pair of members is compared in the methods that have both. The methods disagree on it if two put it in opposite orders, each by more than any stated margin, and it's otherwise too close to tell if one is within that margin. Signs are counted likewise. A percentage is null where the mean size is within the margin. Agreement between methods doesn't show that they're right.", "quantities": [{"quantity": "Si 2p3/2 binding energy from the clean face's vacuum level, in eV", "methods_and_checks": ["Plane-wave PAW DFT in VASP 6.6.1, as the difference of total energies with and without a core hole, corrected on a surface for the hole's periodic images. Each functional takes the same structure, which r²SCAN+rVV10 in our DFT code relaxed, mostly from a learned potential's proposal. Each element's binding energies are tied to one measured line, so the functionals' agreement on their size shows little, and it's their changes between members that test them. The runs have a frozen core, and on our test molecules r²SCAN's 2p shifts of Al, Si, P and S were on average 6 to 7% larger than all-electron PySCF's, by up to 0.6 eV, and some metals' were off by as large a share or more. A small shift whose initial- and final-state parts nearly cancel can be off by a larger one. A member with unlike atoms of an element gives the sort that its note names. Unless the quantity names an element, that atom can be of another element from one member to the next, as the one that binds comes first. Outside metals each face has its own zero, its vacuum level, so a change of binding energy between faces includes that of their potentials, and spectra wouldn't show it as it stands. Members can differ in their site and coverage, and their own records have the known errors."], "members": [{"member": "AlN(0001), with OH on three in four of the top Al atoms and H₂O on the rest", "note": "2p3/2 of Si in ClH2Si, bonded to 2 H and Cl, and to O of the surface; its own record has a doubt; its sort is unchecked against measurements", "r²SCAN": 106.39, "HSE06": 106.43, "PBEsol": 106.25}, {"member": "hydroxylated wurtzite ZnO(0001), with 5.6 bridging OH per nm²", "note": "2p3/2 of Si in ClH2Si, bonded to 2 H and Cl, and to O of the surface; its own record has a doubt; its sort is unchecked against measurements", "r²SCAN": 105.0, "HSE06": 105.04, "PBEsol": 104.87}], "agreement": {"margin": 0.1, "all methods": {"on_each_member's_sign": {"agree": 2, "disagree": 0}, "on_each_pair's_order": {"agree": 1, "disagree": 0}}, "HSE06 against r²SCAN": {"on_each_member's_sign": {"agree": 2, "disagree": 0}, "on_each_pair's_order": {"agree": 1, "disagree": 0}, "mean_difference": 0.04, "mean_absolute_difference_as_percent_of_the_mean_size": 0.0, "mean_absolute_difference_in_changes_between_members_as_percent_of_their_mean_size": 0.0}, "PBEsol against r²SCAN": {"on_each_member's_sign": {"agree": 2, "disagree": 0}, "on_each_pair's_order": {"agree": 1, "disagree": 0}, "mean_difference": -0.135, "mean_absolute_difference_as_percent_of_the_mean_size": 0.1, "mean_absolute_difference_in_changes_between_members_as_percent_of_their_mean_size": 0.7}}}, {"quantity": "shift from free SiH2Cl2's Si bonded to 2 H and 2 Cl, in eV", "methods_and_checks": ["Plane-wave PAW DFT in VASP 6.6.1, as the difference of total energies with and without a core hole, corrected on a surface for the hole's periodic images. Each functional takes the same structure, which r²SCAN+rVV10 in our DFT code relaxed, mostly from a learned potential's proposal. Each element's binding energies are tied to one measured line, so the functionals' agreement on their size shows little, and it's their changes between members that test them. The runs have a frozen core, and on our test molecules r²SCAN's 2p shifts of Al, Si, P and S were on average 6 to 7% larger than all-electron PySCF's, by up to 0.6 eV, and some metals' were off by as large a share or more. A small shift whose initial- and final-state parts nearly cancel can be off by a larger one. A member with unlike atoms of an element gives the sort that its note names. Unless the quantity names an element, that atom can be of another element from one member to the next, as the one that binds comes first. Outside metals each face has its own zero, its vacuum level, so a change of binding energy between faces includes that of their potentials, and spectra wouldn't show it as it stands. Members can differ in their site and coverage, and their own records have the known errors."], "members": [{"member": "AlN(0001), with OH on three in four of the top Al atoms and H₂O on the rest", "note": "2p3/2 of Si in ClH2Si, bonded to 2 H and Cl, and to O of the surface; counted from free SiH2Cl2's Si bonded to 2 H and 2 Cl; its own record has a doubt; its sort is unchecked against measurements", "r²SCAN": -2.46, "HSE06": -2.46, "PBEsol": -2.48}, {"member": "hydroxylated wurtzite ZnO(0001), with 5.6 bridging OH per nm²", "note": "2p3/2 of Si in ClH2Si, bonded to 2 H and Cl, and to O of the surface; counted from free SiH2Cl2's Si bonded to 2 H and 2 Cl; its own record has a doubt; its sort is unchecked against measurements", "r²SCAN": -3.85, "HSE06": -3.84, "PBEsol": -3.86}], "agreement": {"margin": 0.1, "all methods": {"on_each_member's_sign": {"agree": 2, "disagree": 0}, "on_each_pair's_order": {"agree": 1, "disagree": 0}}, "HSE06 against r²SCAN": {"on_each_member's_sign": {"agree": 2, "disagree": 0}, "on_each_pair's_order": {"agree": 1, "disagree": 0}, "mean_difference": 0.005, "mean_absolute_difference_as_percent_of_the_mean_size": 0.2, "mean_absolute_difference_in_changes_between_members_as_percent_of_their_mean_size": 0.7}, "PBEsol against r²SCAN": {"on_each_member's_sign": {"agree": 2, "disagree": 0}, "on_each_pair's_order": {"agree": 1, "disagree": 0}, "mean_difference": -0.015, "mean_absolute_difference_as_percent_of_the_mean_size": 0.5, "mean_absolute_difference_in_changes_between_members_as_percent_of_their_mean_size": 0.7}}}, {"quantity": "Cl 2p3/2 binding energy from the clean face's vacuum level, in eV", "methods_and_checks": ["Plane-wave PAW DFT in VASP 6.6.1, as the difference of total energies with and without a core hole, corrected on a surface for the hole's periodic images. Each functional takes the same structure, which r²SCAN+rVV10 in our DFT code relaxed, mostly from a learned potential's proposal. Each element's binding energies are tied to one measured line, so the functionals' agreement on their size shows little, and it's their changes between members that test them. The runs have a frozen core, and on our test molecules r²SCAN's 2p shifts of Al, Si, P and S were on average 6 to 7% larger than all-electron PySCF's, by up to 0.6 eV, and some metals' were off by as large a share or more. A small shift whose initial- and final-state parts nearly cancel can be off by a larger one. A member with unlike atoms of an element gives the sort that its note names. Unless the quantity names an element, that atom can be of another element from one member to the next, as the one that binds comes first. Outside metals each face has its own zero, its vacuum level, so a change of binding energy between faces includes that of their potentials, and spectra wouldn't show it as it stands. Members can differ in their site and coverage, and their own records have the known errors."], "members": [{"member": "AlN(0001), with OH on three in four of the top Al atoms and H₂O on the rest", "note": "2p3/2 of Cl in ClH2Si, bonded to Si; its own record has a doubt; its sort is unchecked against measurements", "r²SCAN": 204.36, "HSE06": 204.32, "PBEsol": 204.35}, {"member": "hydroxylated wurtzite ZnO(0001), with 5.6 bridging OH per nm²", "note": "2p3/2 of Cl, bonded to Zn of the surface; its own record has a doubt; its sort is unchecked against measurements", "r²SCAN": 201.52, "HSE06": 201.46, "PBEsol": 201.58}], "agreement": {"margin": 0.1, "all methods": {"on_each_member's_sign": {"agree": 2, "disagree": 0}, "on_each_pair's_order": {"agree": 1, "disagree": 0}}, "HSE06 against r²SCAN": {"on_each_member's_sign": {"agree": 2, "disagree": 0}, "on_each_pair's_order": {"agree": 1, "disagree": 0}, "mean_difference": -0.05, "mean_absolute_difference_as_percent_of_the_mean_size": 0.0, "mean_absolute_difference_in_changes_between_members_as_percent_of_their_mean_size": 0.7}, "PBEsol against r²SCAN": {"on_each_member's_sign": {"agree": 2, "disagree": 0}, "on_each_pair's_order": {"agree": 1, "disagree": 0}, "mean_difference": 0.025, "mean_absolute_difference_as_percent_of_the_mean_size": 0.0, "mean_absolute_difference_in_changes_between_members_as_percent_of_their_mean_size": 2.5}}}, {"quantity": "shift from free SiH2Cl2's Cl bonded to Si, in eV", "methods_and_checks": ["Plane-wave PAW DFT in VASP 6.6.1, as the difference of total energies with and without a core hole, corrected on a surface for the hole's periodic images. Each functional takes the same structure, which r²SCAN+rVV10 in our DFT code relaxed, mostly from a learned potential's proposal. Each element's binding energies are tied to one measured line, so the functionals' agreement on their size shows little, and it's their changes between members that test them. The runs have a frozen core, and on our test molecules r²SCAN's 2p shifts of Al, Si, P and S were on average 6 to 7% larger than all-electron PySCF's, by up to 0.6 eV, and some metals' were off by as large a share or more. A small shift whose initial- and final-state parts nearly cancel can be off by a larger one. A member with unlike atoms of an element gives the sort that its note names. Unless the quantity names an element, that atom can be of another element from one member to the next, as the one that binds comes first. Outside metals each face has its own zero, its vacuum level, so a change of binding energy between faces includes that of their potentials, and spectra wouldn't show it as it stands. Members can differ in their site and coverage, and their own records have the known errors."], "members": [{"member": "AlN(0001), with OH on three in four of the top Al atoms and H₂O on the rest", "note": "2p3/2 of Cl in ClH2Si, bonded to Si; counted from free SiH2Cl2's Cl bonded to Si; its own record has a doubt; its sort is unchecked against measurements", "r²SCAN": -2.1, "HSE06": -2.11, "PBEsol": -2.11}, {"member": "hydroxylated wurtzite ZnO(0001), with 5.6 bridging OH per nm²", "note": "2p3/2 of Cl, bonded to Zn of the surface; counted from free SiH2Cl2's Cl bonded to Si; its own record has a doubt; its sort is unchecked against measurements", "r²SCAN": -4.93, "HSE06": -4.97, "PBEsol": -4.87}], "agreement": {"margin": 0.1, "all methods": {"on_each_member's_sign": {"agree": 2, "disagree": 0}, "on_each_pair's_order": {"agree": 1, "disagree": 0}}, "HSE06 against r²SCAN": {"on_each_member's_sign": {"agree": 2, "disagree": 0}, "on_each_pair's_order": {"agree": 1, "disagree": 0}, "mean_difference": -0.025, "mean_absolute_difference_as_percent_of_the_mean_size": 0.7, "mean_absolute_difference_in_changes_between_members_as_percent_of_their_mean_size": 1.1}, "PBEsol against r²SCAN": {"on_each_member's_sign": {"agree": 2, "disagree": 0}, "on_each_pair's_order": {"agree": 1, "disagree": 0}, "mean_difference": 0.025, "mean_absolute_difference_as_percent_of_the_mean_size": 1.0, "mean_absolute_difference_in_changes_between_members_as_percent_of_their_mean_size": 2.5}}}]}